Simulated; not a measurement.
{"formula": "C20H15NS", "space_group": "P2_1", "property": "Bader charges", "method": {"name": "r²SCAN+rVV10, with Bader's analysis of the density", "program": "our DFT code", "known_error": "In our tests on over 100 crystals, our DFT code's and VASP's mean charges of an element differed by 0.01 e in the median, and by about 0.3 e at most, in perchlorates, where our DFT code's match a calculation with all the electrons."}, "notes": ["Sites are numbered by element in the order of the structure's list, and are given only where an element's atoms differ by 0.05 e or more.", "A Bader charge is not an oxidation state: in a salt it's usually smaller, and in an alloy it also counts how the atoms share the space.", "Our own script averages the atoms' charges, and gives any maximum of the density on a bond between two like atoms of a non-metal or metalloid to those atoms.", "The remaining notes are on the crystal's structure and ground state.", "In a crystal of molecules, the gap in r²SCAN+rVV10 was typically 35 to 45% narrower than by G₀W₀ in our tests."], "values": {"mean_charges_e": {"C": -0.01, "H": 0.09, "N": -1.32, "S": 0.22}, "charges_of_unlike_sites_e": {"C1": 0.41, "C2": -0.01, "C3": -0.04, "C4": -0.04, "C5": 0.39, "C6": 0.02, "C7": -0.05, "C8": -0.04, "C9": -0.04, "C10": -0.05, "C11": -0.04, "C12": -0.01, "C13": -0.05, "C14": -0.23, "C15": 0.0, "C16": -0.29, "C17": -0.05, "C18": -0.05, "C19": -0.08, "C20": -0.01, "H1": 0.05, "H2": 0.06, "H3": 0.08, "H4": 0.06, "H5": 0.08, "H6": 0.46, "H7": 0.05, "H8": 0.05, "H9": 0.06, "H10": 0.07, "H11": 0.04, "H12": 0.1, "H13": 0.05, "H14": 0.07, "H15": 0.06}, "mean_basin_volumes_Å3": {"C": 11.1, "H": 6.4, "N": 13.1, "S": 26.1}}, "structure": {"cell": {"a": 6.02, "b": 7.412, "c": 16.51, "beta": 98.57}, "sites": [["C", "2a", 0.0076, 0, 0.2662], ["C", "2a", 0.0188, 0.8868, 0.1943], ["C", "2a", 0.0328, 0.6808, 0.0527], ["C", "2a", 0.0855, 0.6909, 0.6372], ["C", "2a", 0.1091, 0.1013, 0.3955], ["C", "2a", 0.1507, 0.6285, 0.7185], ["C", "2a", 0.1589, 0.1807, 0.9094], ["C", "2a", 0.1438, 0.1923, 0.5403], ["C", "2a", 0.1667, 0.283, 0.8395], ["C", "2a", 0.2131, 0.882, 0.1571], ["C", "2a", 0.219, 0.7807, 0.0867], ["C", "2a", 0.2399, 0.1132, 0.4765], ["C", "2a", 0.2627, 0.203, 0.6188], ["C", "2a", 0.3402, 0.6991, 0.7736], ["C", "2a", 0.3214, 0.3474, 0.1812], ["C", "2a", 0.3985, 0.3216, 0.1081], ["C", "2a", 0.4214, 0.5575, 0.4273], ["C", "2a", 0.4603, 0.0469, 0.4939], ["C", "2a", 0.4806, 0.1353, 0.6356], ["C", "2a", 0.47, 0.2778, 0.2482], ["H", "2a", -0.0267, 0.2432, 0.5281], ["H", "2a", 0.0357, 0.6031, -0.0028], ["H", "2a", 0.1682, 0.7961, 0.6076], ["H", "2a", 0.1842, 0.263, 0.6671], ["H", "2a", 0.1629, 0.4125, 0.1861], ["H", "2a", 0.2896, 0.8969, 0.3434], ["H", "2a", 0.3026, 0.0995, 0.9344], ["H", "2a", 0.3172, 0.2826, 0.8107], ["H", "2a", 0.2525, 0.5028, 0.4149], ["H", "2a", 0.3563, 0.9636, 0.1823], ["H", "2a", 0.3699, 0.7819, 0.058], ["H", "2a", 0.3183, 0.3575, 0.0474], ["H", "2a", 0.4298, 0.6379, 0.3022], ["H", "2a", 0.4395, 0.2832, 0.3111], ["H", "2a", 0.4581, 0.4877, 0.554], ["N", "2a", 0.1639, 0.9886, 0.3354], ["S", "2a", 0.3481, 0.7119, 0.8787]], "relaxed_in": "r²SCAN+rVV10", "starting_structure": "a measured one from the Crystallography Open Database"}, "ground_state": {"method": "r²SCAN+rVV10", "program": "our DFT code", "energy_above_hull_meV_per_atom": 179, "magnetic_order": "none"}, "notes_on_the_results": {"notes": ["The remaining notes are on the crystal's structure and ground state.", "Its volume ends 7% smaller than in the measured structure from which it began. The calculation leaves out thermal and zero-point expansion."]}, "run_times": {"this_property": ["Our DFT code, r²SCAN+rVV10 single point with Bader charges (74 atoms, 60 k-points): 41 s on 16 vCPUs (AMD EPYC)."]}}